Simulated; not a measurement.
{"formula": "Ni2GeSe3", "space_group": "Imm2", "property": "band gap", "method": {"name": "HSE06, without phonons or spin–orbit coupling", "program": "dft", "known_error": "In our tests HSE06 left no gap in two magnets that are measured to have one of about 1 eV or more."}, "notes": ["The calculation keeps the crystal's symmetry, so it could miss a gap that needs orbitals or charges to order, or atoms to pair.", "The remaining notes are on the crystal's structure and ground state.", "Without a U, r²SCAN can turn an insulating sulfide or selenide with moments into a metal, as r²SCAN did GaV₄S₈ in our tests, though most such metals had no gap in HSE06 either."], "caution": "The crystal's structure or ground state is in some doubt; see the notes after the results.", "values": {"band_gap_eV": 0.0, "sizes_of_the_largest_moments_within_atomic_spheres_μB": {"Ni": 0.91}}, "structure": {"cell": {"a": 3.846, "b": 11.54, "c": 5.512}, "sites": [["Ni", "4d", 0, 0.3344, 0], ["Ge", "2a", 0, 0, 0.0327], ["Se", "2b", 0, 0.5, 0.2327], ["Se", "4d", 0, 0.1814, 0.2719]], "relaxed_in": "r²SCAN", "starting_structure": "a calculated one from the Alexandria database"}, "ground_state": {"method": "r²SCAN", "program": "dft", "energy_above_hull_meV_per_atom": 137, "band_gap_eV": 0.0, "magnetic_order": "antiferromagnetic", "kind_of_order_is_decided_in_this_method": false}, "notes_on_the_results": {"notes": ["The remaining notes are on the crystal's structure and ground state.", "The magnetic order is undecided, since the lowest states are too close to rank with confidence. Only some starts reach its moments, and DFT often gives such a metal moments that the real one lacks, so this one's may not be real."]}, "run_times": {"this_property": ["HSE06 single point with band energies (12 atoms, 64 k-points, bands at 5 k-points, spin-polarised): 2.3 min on 16 vCPUs (Intel Xeon).", "PBEsol+U single point (12 atoms, 18 k-points, spin-polarised): 20 s on 4 vCPUs (Intel Xeon).", "HSE06 single point (12 atoms, 64 k-points, spin-polarised): 1.8 min on 16 vCPUs (Intel Xeon).", "Together these used 66 vCPU-minutes."]}}